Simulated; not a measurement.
{"formula": "RbNaTeBr6", "space_group": "P312", "property": "spin–orbit splittings at the band edges", "method": {"name": "r²SCAN with spin–orbit coupling", "program": "dft", "known_error": "In our tests on 11 semiconductors with no atom heavier than tellurium, r²SCAN's split-off energies were typically 5% under the measured ones (in Carrier and Wei, arXiv:cond-mat/0403409), while its gaps are usually too narrow, and its spin splittings have had only one test against measurement (Sakano et al., arXiv:1205.3005)."}, "notes": ["The bands, and so the gap, were made self-consistent with spin–orbit coupling, with no atom moved.", "Coordinates of k are in the reciprocal axes of the conventional cell.", "The remaining notes are on the crystal's structure and ground state.", "The gap of a halide in r²SCAN+rVV10 is typically 25 to 35% too narrow, by our tests.", "With spin–orbit coupling a gap in r²SCAN+rVV10 is usually too narrow, so it needn't be nearer the real one than the gap without."], "structure": {"cell": {"a": 7.349, "c": 7.115}, "sites": [["Rb", "1a", 0, 0, 0], ["Na", "1d", "1/3", "2/3", 0.5], ["Te", "1f", "2/3", "1/3", 0.5], ["Br", "6l", 0.382, 0.0201, 0.7245]], "relaxed_in": "r²SCAN+rVV10", "starting_structure": "a calculated one from the Alexandria database"}, "values": {"r²SCAN_gap_without_the_coupling_eV": 2.82, "r²SCAN_gap_with_the_coupling_eV": 2.47, "valence_top_at": "near k = (0.1, 0.1, 0.48)", "conduction_bottom_at": "near k = (0.33, 0.33, 0.25)", "valence_spin_splitting_meV": 48, "valence_spin_splitting_coefficient_α_eV_Å": 0.18, "conduction_spin_splitting_meV": 240}, "ground_state": {"method": "r²SCAN+rVV10", "program": "dft", "energy_above_hull_meV_per_atom": 55, "magnetic_order": "none"}, "notes_on_the_results": {"notes": ["Without the coupling, neither edge is a threefold level that lies clear of the other bands, so no split-off energy is given.", "Spins at the valence edge: the band's two branches lie 48 meV apart. The edge lies 0.179 Å⁻¹ from A, where time reversal makes them meet, and 20 meV higher than the band there. Near A they part by 2αk, with a linear coefficient α of 0.18 eV Å across [0 0 1] and next to nothing along it. The spins point towards the point or away from it, in a radial pattern. Their component along any one axis makes up at most 50% of their squared length, with each direction of k weighted by its splitting squared. Rashba's pattern makes up 0% of the spins' squared length, with the same weights.", "Spins at the conduction edge: the band's two branches lie 238 meV apart, with their spins along [0 0 1]. The edge is a valley away from the k-points at which time reversal makes them meet, so it has no linear coefficient. Of such points the band comes nearest to the edge at A, 102 meV higher, near which its branches part by 2αk, with α of 0.31 eV Å along [0 0 1] and 0.18 across it."]}, "run_times": {"this_property": ["r²SCAN single point, 2 runs (9 atoms): 11 s (36 k-points) and 21 s (150 k-points) on 4 vCPUs (Intel Xeon).", "r²SCAN single point with band energies, 3 runs (9 atoms, 36 k-points): from 13 s (bands at 34 k-points) to 17 s (bands at 21 k-points) on 4 vCPUs (Intel Xeon), summing to 43 s.", "r²SCAN+SOC single point with band energies (9 atoms, 36 k-points, with a search for the band edges over many further k-points): 43 s on 16 vCPUs (Intel Xeon).", "Together these used 16 vCPU-minutes."]}}